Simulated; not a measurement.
{"formula": "Rb3PdH5", "space_group": "P4/mbm", "property": "point defect", "of": {"defect": "Sr on Rb's site", "site": ["Rb", "4h", 0.1841, 0.6841, 0.5]}, "method": {"name": "HSE06 supercell at one k-point, with the atoms held where r²SCAN left them after a search in PBEsol, and corrected for its size", "program": "VASP 6.6.1, with our DFT code for the band gap and the permittivities, and pydefect 0.10.1 for the correction"}, "notes": ["Charges from +1 to −1 were calculated, in a supercell of 54 atoms whose images lie 9.8 Å apart. There, at one mean-value k-point, away from Γ, VASP relaxed twelve defect structures with PBEsol, and then, with r²SCAN, the best at each charge that the defect held. A relaxation stops, often at its first step in the second functional, once it is predicted to gain under 4 meV more in the first or 8 meV in the second, and that gain is counted. One that runs out of steps may have up to 50 meV left. The size correction (after Kumagai and Oba) uses a static permittivity of 7.9 to 8.9 by axis. Of two sites it is on the one that is lowest at a charge of +1, by 0.30 eV in PBEsol. Its other charges were started only there, and on another site its levels may differ.", "Only the nearest neighbours are listed, so longer bonds may be left out.", "In such a compound of Pd, HSE06's gap may be too wide as well as too narrow, and the levels' depths err with it.", "The remaining notes are on the crystal's structure and ground state.", "The gap in r²SCAN is typically 20 to 30% too narrow, by our tests."], "caution": "Some of these results are doubtful; see the notes after them.", "structure": {"cell": {"a": 7.727, "c": 6.024}, "sites": [["Rb", "2a", 0, 0, 0], ["Rb", "4h", 0.1841, 0.6841, 0.5], ["Pd", "2d", 0, 0.5, 0], ["H", "2b", 0, 0, 0.5], ["H", "8k", 0.3922, 0.8922, 0.1911]], "relaxed_in": "r²SCAN", "starting_structure": "a measured one, of the deuterated compound, from the Crystallography Open Database"}, "values": {"host_band_gap_eV": 3.8, "stable_charges": null, "transition_levels": [{"charges": "+1/0", "above_valence_band_eV": null, "below_conduction_band_eV": null}, {"charges": "0/-1", "above_valence_band_eV": null, "below_conduction_band_eV": null}]}, "ground_state": {"method": "r²SCAN", "program": "our DFT code", "energy_above_hull_meV_per_atom": 0, "magnetic_order": "none"}, "notes_on_the_results": {"notes": ["VASP then ran HSE06 on three of the defect's structures and on the perfect cell, with the atoms held. Those are the states that were stable in r²SCAN or might become so, and the hybrid hasn't tested any other charge. The valence-band top is the perfect cell's highest level, moved by r²SCAN's step from its k-point to the true top, and the gap of 3.8 eV is HSE06's by our DFT code.", "As the Fermi level rises through the gap, the defect's charge seems to go from +1 to 0, then −1. (+1/0) isn't settled: at a charge of 0, the study in r²SCAN, with self-interaction taken out, traps its electron, and the hybrid binds it less than that study does, and by under 0.6 eV if at all, on a structure from that study. Whatever that state's energy, the charges +1 and −1 cross 3.32 eV above the valence-band top and 0.48 eV below the conduction-band bottom, so the donor level is at least that deep. (0/−1) isn't settled: at a charge of 0, the study in r²SCAN, with self-interaction taken out, traps its electron, and the hybrid binds it less than that study does, and by under 0.6 eV if at all, on a structure from that study. The charge of −1 may not be stable at all, since the state at a charge of 0 may lie lower.", "Counting from the valence-band top, the study from r²SCAN's energies, in the same gap, has (+1/0) at 2.60 eV. That study's energy at a charge of 0 isn't plain r²SCAN's, whose self-interaction tends to spread a carrier. The trapped electron's energy is taken from its orbital, as calculated in the same structure without that carrier. Not all of that study's levels are settled.", "At a charge of +1, it has 8 H at 2.51 to 2.71 Å, where Rb had 8 H at 2.83 to 2.98 Å. At a charge of −1, it has 8 H at 2.44 to 2.88 Å, where Rb had 8 H at 2.83 to 2.98 Å, and 2 H atoms have moved 2.2 Å off their sites.", "With self-interaction taken out, the study in r²SCAN traps an electron 1.21 eV from the conduction-band bottom, at a charge of 0. Methods can differ by half an eV or more on such a carrier, even on one structure.", "At a charge of −1 the extra electrons spread widely from each of the search's usual starting structures that settled in PBEsol, whose conduction band lies too low. So four distorted starting structures were relaxed again at a k-point where that band lies 0.31 eV higher. The lowest structure that kept those electrons localised was relaxed in r²SCAN at the usual k-point, and kept them there too.", "These further numbers aren't settled. A state at a charge of 0 isn't counted, since a carrier is bound less than in r²SCAN with its self-interaction taken out. If it is counted, then by HSE06's own states, at +1, 0 and −1, (+1/0) lies 0.50 eV below the conduction-band bottom, and (0/−1) lies 0.46 eV below the conduction-band bottom.", "No starting structure put a second electron into the first one's distortion, so a state with two may lie lower than any here, which would deepen its level or add one."], "on_the_method": {"known_error": "Twenty donors' levels were 0.13 eV from measured ones on average, but the eight deeper than 0.1 eV were 0.3 off and the worst 1.2."}}, "run_times": {"this_property": ["Our DFT code, r²SCAN single point (18 atoms, 36 k-points): 14 s on 4 vCPUs (Intel Xeon).", "Our DFT code, HSE06 single point with band energies (18 atoms, 3×3×3 k-mesh, bands at 2 k-points): 23 s on 16 vCPUs (AMD EPYC).", "Our DFT code, r²SCAN single point with band energies (18 atoms, 54 k-points, bands at 4 k-points): 17 s on 4 vCPUs (Intel Xeon).", "Our DFT code, r²SCAN DFPT Γ-point phonons, permittivity and Born charges with their ground state (18 atoms, 36 k-points, further k-points of its own for the field's response): 17 s on 16 vCPUs (AMD EPYC).", "pydefect, finite-size charge corrections, 22 runs: 2 to 3 s each on 4 vCPUs (AMD EPYC), summing to 48 s.", "Its runs, timed or not, include those on the perfect crystal, and the semilocal search for the defect's structures."]}}